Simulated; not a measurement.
{"series": "Rh(CO)4* → Rh(CO)3* + CO* on Rh(111)", "what_changes": "the layer that covers the face", "about": "These values are gathered from the members' own records, and the series may have further members that aren't given here. A pair of members is compared in the methods that have both. The methods disagree on it if two put it in opposite orders, each by more than any stated margin, and it's otherwise too close to tell if one is within that margin. Signs are counted likewise. A percentage is null where the mean size is within the margin. Agreement between methods doesn't show that they're right.", "quantities": [{"quantity": "the top above the reactants, in eV", "methods_and_checks": ["Plane-wave PAW DFT. rev-vdW-DF2 made the structures and vibrations, from starts that learned potentials proposed, and r²SCAN+rVV10, optB88-vdW and RPBE are single points on those structures. optB88-vdW is close kin to rev-vdW-DF2, so their agreement shows little. RPBE has no dispersion, so it binds large fragments too weakly, to the slab and to each other. A star marks what is adsorbed. Energies are electronic, with no zero-point energy unless they say so. PET-MAD ran with D3 dispersion. A covered cell keeps its whole layer, and no barrier to getting through that is counted. Against 15 barriers of small molecules on Ru, Rh, Ir and NiAl, derived from measurements (three are those of functionals that match molecular beams, one of them RPBE), the mean absolute error was 0.41 eV (46% of the mean size) in rev-vdW-DF2, 0.50 (55%) in r²SCAN+rVV10, 0.35 (39%) in optB88-vdW and 0.16 (18%) in RPBE. On average rev-vdW-DF2 put the 7 from the gas 0.56 eV (77%) too low, the 5 splittings on the surface 0.29 eV (31%) too low and the 3 recombinations 0.28 eV (22%) too high. In rev-vdW-DF2, 29 differences between them of over 0.2 eV (0.87 on average) were 58% off, and 86% had the right sign. So rev-vdW-DF2 missed our pass mark (0.2 eV and 25%, with differences under 50% off and 85% right in sign). RPBE met it. Trends between faces are barely tested. No measured case had a halogen, a precursor or a large ligand, or was on Mo or a silicide. That check is of clean faces. Among spectators only two values were checked, water's binding among O on Ru and CO's barrier to burning among O on Rh (with 0.44 of a layer, against the measured 0.5), and the mean absolute error was 0.18 eV (20% of the mean size) in rev-vdW-DF2, 0.33 (37%) in r²SCAN+rVV10, 0.18 (21%) in optB88-vdW and 0.27 (30%) in RPBE. These are too few for a pass."], "members": [{"member": "CO*, 4 in the cell, or 4.0 a nm²", "note": "Its own record lists doubts.", "rev-vdW-DF2": 0.17, "r²SCAN+rVV10": 0.2, "optB88-vdW": 0.1, "RPBE": 0.01}, {"member": "O*, 4 in the cell, or 4.0 a nm²", "note": "Its own record lists doubts. ", "rev-vdW-DF2": 0.15, "r²SCAN+rVV10": 0.17, "optB88-vdW": 0.1, "RPBE": 0.08}], "agreement": {"margin": 0.05, "all methods but RPBE": {"on_each_member's_sign": {"agree": 2, "disagree": 0}, "on_each_pair's_order": {"agree": 0, "disagree": 0, "too_close_to_tell": 1}}, "all methods": {"on_each_member's_sign": {"agree": 1, "disagree": 0, "too_close_to_tell": 1}, "on_each_pair's_order": {"agree": 0, "disagree": 0, "too_close_to_tell": 1}}, "r²SCAN+rVV10 against rev-vdW-DF2": {"on_each_member's_sign": {"agree": 2, "disagree": 0}, "on_each_pair's_order": {"agree": 0, "disagree": 0, "too_close_to_tell": 1}, "mean_difference": 0.025, "mean_absolute_difference_as_percent_of_the_mean_size": 15.6, "mean_absolute_difference_in_changes_between_members_as_percent_of_their_mean_size": null}, "optB88-vdW against rev-vdW-DF2": {"on_each_member's_sign": {"agree": 2, "disagree": 0}, "on_each_pair's_order": {"agree": 0, "disagree": 0, "too_close_to_tell": 1}, "mean_difference": -0.06, "mean_absolute_difference_as_percent_of_the_mean_size": 37.5, "mean_absolute_difference_in_changes_between_members_as_percent_of_their_mean_size": null}, "RPBE against rev-vdW-DF2": {"on_each_member's_sign": {"agree": 1, "disagree": 0, "too_close_to_tell": 1}, "on_each_pair's_order": {"agree": 0, "disagree": 0, "too_close_to_tell": 1}, "mean_difference": -0.115, "mean_absolute_difference_as_percent_of_the_mean_size": 71.9, "mean_absolute_difference_in_changes_between_members_as_percent_of_their_mean_size": null}}}]}